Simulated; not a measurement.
{"title": "NH₂* + H* → NH₃(g), at two neighbouring top atoms (Ga–NH₂ and Ga–H) on otherwise H-covered GaN(0001), with one Si atom in the nearest like top site that isn't bonded to the site", "sort": "recombinative desorption", "process": "epitaxy on GaN from the vapour, or its doping, pretreatment or contamination", "equation": "NH₂* + H* → NH₃(g)", "surface": "H-covered GaN(0001), with one Si atom in the nearest like top site that isn't bonded to the site: the face that ends in Ga. Three top atoms in four bear H, except at the reacting site. The site is two neighbouring top atoms (Ga and Ga), of which the first bears NH₂ and the second H. In the equation, * marks a group on the surface.", "series": [{"series": "recombinative desorption, as a guest atom changes (reaction: NH₂* + H* → NH₃(g); crystal: GaN; face: (0001); cover of the other sites: H; at two neighbouring top atoms (Ga–NH₂ and Ga–H), with one top atom in four uncovered)", "what_changes": "a guest atom", "here": "with one Si atom in the nearest like top site that isn't bonded to the site"}, {"series": "recombinative desorption, as the reaction changes (crystal: GaN; face: (0001); cover of the other sites: H; site: two neighbouring top atoms; a guest atom: with one Si atom in the nearest like top site that isn't bonded to the site)", "what_changes": "the reaction", "here": "NH₂* + H* → NH₃(g), at two neighbouring top atoms (Ga–NH₂ and Ga–H), with one top atom in four uncovered"}], "method": {"slab": "The slab has 8 atomic layers, and was built at the bulk's r²SCAN+rVV10 lattice constants. Its lowest two layers are held, as is the underside's ending of H on three dangling bonds in four and BF₃ on the fourth. The top's reconstruction and cover were chosen, and weren't tested against others. For this record DFT relaxed all but the 45 held atoms of the slab's 128 (Ga₄₇B₃SiN₄₉H₁₉F₉), in a periodic cell of 11.01 by 11.01 Å at 120° (1.05 nm²) that is 25 Å high.", "dft": "Plane-wave PAW DFT in our DFT code, with a cutoff of 570 eV (around which the plane waves fade out), a 2×2 mesh of k-points shifted from Γ by 0.5 and 0.5 of a step, Gaussian smearing of 0.02 eV and a dipole correction. Each gas is one molecule in a box, at the same cutoff. Structures were converged on r²SCAN+rVV10's own forces, to 0.03 eV/Å unless a doubt says otherwise, by our optimiser, in which a learned potential only chooses the next point. Each energy is then a single point with a search for lower electronic states, magnetic ones included. The values in HSE06-D3(BJ), rev-vdW-DF2 and RPBE are such single points on r²SCAN+rVV10's structures, and not those methods' own minima or saddles. RPBE has no dispersion term, so can put a state that dispersion binds, as it does a large adsorbed molecule, far too high.", "search": "Paths were searched with the potential PET-MAD (PET-MAD-S 1.6, learned from r²SCAN without spin), with D3(BJ) added. From 1 choice of reacting atoms it relaxed 105 poses with the bonds half made, tried to climb from 11 of them to saddles, and drove the bonds from 10 other starts, and found 18 paths, repeats included. 2 of the lowest paths were then tried in DFT. The record gives one that runs downhill from the gas if there is one, and otherwise the lowest, preferring those without side reactions. Each saddle has a negative curvature in DFT, and was followed down on both sides. A lower path, or another reaction altogether, may exist.", "zero_point_terms": "They are harmonic, from the vibrations of 12 atoms at and around the reacting bonds, with all the others held. Each is for r²SCAN+rVV10's own states, and needn't suit a method whose value is between others.", "warnings": "The optimiser's points go through the program's interface for dynamics, which can warn of a trajectory's energy whenever the search jumps to an unrelated structure. A real change of electronic state at a given structure shows against its single point, and is then listed as a doubt."}, "known_errors": ["This sort of step missed our check against measurements. Against 6 measured barriers to the desorption of H₂ from Si, Ge and diamond, and of HCl and HBr from Ge, with zero-point terms added and the lowest of our mechanisms for each, r²SCAN+rVV10 was off by 0.33 eV on average (15% of their mean size), and too high in 4. On the same structures the error was 0.34 eV (15%) in HSE06-D3(BJ), 0.43 eV (19%) in rev-vdW-DF2, 0.49 eV (21%) in RPBE. Of 8 differences over 0.3 eV between those cases, r²SCAN+rVV10 had the right sign in 8, and was off by 0.63 eV (39%) on average. Most of the references rest on desorption peaks with an assumed prefactor, and are uncertain by about 15%. The largest misses, on diamond, are each for one mechanism. ", "In 94 random steps of this kind, a second search with two to four times the tries found a path more than 0.1 eV lower, or one with no barrier, in 6, where barriers averaged 1.0 eV. Six slower ones hadn't ended, and neither search can find a mechanism that wasn't among its routes.", "On our structures, mostly of non-metals, VASP's single points repeated 133 of r²SCAN+rVV10's barriers to 0.008 eV on average (1% of their mean size), and 159 reaction energies to 0.012 eV (1%). A finer k-mesh moved such values by under 0.01 eV on average (under 1%), and by 0.17 eV at most.", "Energies are electronic ones, extrapolated to no smearing, with no zero-point, thermal or entropy terms and no spin–orbit coupling. They hold for this slab and coverage, and the slab's size wasn't varied for this case."], "doubts": ["Some of these results are doubtful; see the notes after them."], "reacting_bonds": {"site_and_mechanism": "the two groups join and leave", "bonds_to_form": ["N126–H125"], "bonds_to_break": ["Ga3–H125"], "bonds_free_to_break_or_stay": ["Ga6–N126"]}, "outcome": "One saddle was found on the path. The path's largest rise is from the surface before the step to the products apart.", "values": [{"quantity": "barrier", "definition": "The energy of the saddle less that of the surface before the step. The path itself starts 0.47 eV above the latter, and no barrier between those two was calculated.", "eV": {"r²SCAN+rVV10": 1.81, "HSE06-D3(BJ)": 1.89, "rev-vdW-DF2": 1.62, "RPBE": 1.58}, "agreement": "The slab's 3 methods with dispersion span 0.27 eV, or 15% of r²SCAN+rVV10's value.", "zero_point_term_to_add_eV": {"r²SCAN+rVV10": -0.11}}, {"quantity": "reverse barrier", "definition": "The energy of the saddle less that of the path's end.", "eV": {"r²SCAN+rVV10": 0.45, "HSE06-D3(BJ)": 0.53, "rev-vdW-DF2": 0.49, "RPBE": 0.52}, "agreement": "The slab's 3 methods with dispersion span 0.08 eV, or 18% of r²SCAN+rVV10's value.", "zero_point_term_to_add_eV": {"r²SCAN+rVV10": -0.18}}, {"quantity": "largest rise", "definition": "Each method's own largest rise from one state to a later one, between the reactants and the products, among the states that it calculated. In r²SCAN+rVV10 it's from the surface before the step to the products apart.", "eV": {"r²SCAN+rVV10": 2.81, "HSE06-D3(BJ)": 2.9, "rev-vdW-DF2": 2.55, "RPBE": 1.97}, "agreement": "The slab's 3 methods with dispersion span 0.35 eV, or 12% of r²SCAN+rVV10's value.", "zero_point_term_to_add_eV": {"r²SCAN+rVV10": -0.04}}, {"quantity": "reaction energy", "definition": "The energy of the products apart less that of the surface before the step. It's negative where the step releases energy. The surface after is the lowest of 2 relaxed forms.", "eV": {"r²SCAN+rVV10": 2.81, "HSE06-D3(BJ)": 2.9, "rev-vdW-DF2": 2.55, "RPBE": 1.97}, "agreement": "The slab's 3 methods with dispersion agree on the sign, and span 0.35 eV, or 12% of r²SCAN+rVV10's value. RPBE, without dispersion, has the same sign as r²SCAN+rVV10.", "zero_point_term_to_add_eV": {"r²SCAN+rVV10": -0.04}}, {"quantity": "reaction energy before anything leaves", "definition": "The energy of the path's end less that of the surface before the step.", "eV": {"r²SCAN+rVV10": 1.36, "HSE06-D3(BJ)": 1.37, "rev-vdW-DF2": 1.13, "RPBE": 1.06}, "agreement": "The slab's 3 methods with dispersion agree on the sign, and span 0.24 eV, or 18% of r²SCAN+rVV10's value. RPBE, without dispersion, has the same sign as r²SCAN+rVV10.", "zero_point_term_to_add_eV": {"r²SCAN+rVV10": 0.07}}, {"quantity": "desorption energy of what leaves", "definition": "The energy of the products apart less that of the path's end. It includes the surface's relaxation afterwards, and no barrier to it was searched for.", "eV": {"r²SCAN+rVV10": 1.45, "HSE06-D3(BJ)": 1.53, "rev-vdW-DF2": 1.43, "RPBE": 0.91}, "agreement": "The slab's 3 methods with dispersion agree on the sign, and span 0.10 eV, or 7% of r²SCAN+rVV10's value. RPBE, without dispersion, has the same sign as r²SCAN+rVV10.", "zero_point_term_to_add_eV": {"r²SCAN+rVV10": -0.11}}], "rate_constants": {"about": "log₁₀ of rates in s⁻¹ over one saddle at one site, by harmonic transition-state theory. Each takes its method's energies, and r²SCAN+rVV10's quantum vibrations of the atoms that the zero-point terms cover, with those under 50 cm⁻¹ raised to that. The spread is that of the methods with dispersion. It isn't the whole error, since tunnelling, other paths, anharmonic motion and the other atoms' entropy are left out. None is given where a barrier is too low for the theory, or from a molecule that the method binds by under 3kT. They haven't been checked against measurements, and aren't rates of growth or etching.", "tables": [{"of": "From the surface before the step over the saddle. The products lie above this saddle, so the whole step can be far slower.", "rates": [{"celsius": 700, "log10_per_second": {"r²SCAN+rVV10": 4.9, "HSE06-D3(BJ)": 4.5, "rev-vdW-DF2": 5.9, "RPBE": 6.1}, "spread_in_decades": 1.4}, {"celsius": 900, "log10_per_second": {"r²SCAN+rVV10": 6.5, "HSE06-D3(BJ)": 6.2, "rev-vdW-DF2": 7.3, "RPBE": 7.5}, "spread_in_decades": 1.1}, {"celsius": 1100, "log10_per_second": {"r²SCAN+rVV10": 7.6, "HSE06-D3(BJ)": 7.3, "rev-vdW-DF2": 8.3, "RPBE": 8.5}, "spread_in_decades": 1.0}]}, {"of": "Backwards from the path's end over the saddle. The molecule can desorb instead, so this doesn't rank gases by how readily they react.", "rates": [{"celsius": 700, "log10_per_second": {"r²SCAN+rVV10": 10.8, "HSE06-D3(BJ)": 10.4, "rev-vdW-DF2": 10.6, "RPBE": 10.4}, "spread_in_decades": 0.4}, {"celsius": 900, "log10_per_second": {"r²SCAN+rVV10": 11.1, "HSE06-D3(BJ)": 10.8, "rev-vdW-DF2": 10.9, "RPBE": 10.8}, "spread_in_decades": 0.3}, {"celsius": 1100, "log10_per_second": {"r²SCAN+rVV10": 11.3, "HSE06-D3(BJ)": 11.0, "rev-vdW-DF2": 11.2, "RPBE": 11.1}, "spread_in_decades": 0.3}]}]}, "states": {"about": "All of these are r²SCAN+rVV10's, unless a key names another method. An atom's number is its place in the cell, and a bonded neighbour is any atom within about 1.3 times the sum of the covalent radii, which at a saddle can be a mere contact. Energies count from the surface before the step, with any arriving gas far away. An imaginary wavenumber is from DFT's curvature along a direction that the optimiser's model gave, so its size is a lower limit. Stiff vibrations are the harmonic ones above 1300 cm⁻¹, of the atoms around the reacting bonds alone. Atoms' moments are Hirshfeld's. A slab's gap and edges are those of the whole thin slab at its k-points, surface states and underside included, so they aren't the material's own. Those points omit Γ, so they can overstate even the slab's gap, and serve only to compare states. Where a molecule has no bound empty level, its LUMO is a state of its box. The dipole is the whole cell's, and is positive where its positive end is on top.", "in_order": [{"state": "the surface before the step", "is": "a minimum", "energy_eV": 0.0, "lengths_Å": {"N126–H125": 2.82, "Ga3–H125": 1.56, "Ga6–N126": 2.07}, "stiff_vibrations_per_cm": [1551, 1941, 3443, 3527], "bonded_neighbours_Å": {"Ga3": "H125 1.56, N15 1.96, N13 1.97, N17 1.97", "Ga6": "N17 1.93, N20 1.95, N16 2.00, N126 2.07", "H125": "Ga3 1.56", "N126": "H128 1.02, H127 1.02, Ga6 2.07, Ga1 2.07"}, "bader_charges_e": {"Ga3": 1.51, "Ga6": 1.66, "H125": -0.4, "N126": -1.29}, "moments_muB": {"cell": 1.0, "Ga10": 0.55}, "gap_eV": {"r²SCAN+rVV10": 1.26, "HSE06-D3(BJ)": 1.79}, "band_edges_from_the_vacuum_eV": {"r²SCAN+rVV10": {"highest_filled": -4.7, "lowest_empty": -3.44}, "HSE06-D3(BJ)": {"highest_filled": -4.89, "lowest_empty": -3.1}}, "dipole_e_Å": 0.94}, {"state": "the path's start", "is": "a minimum", "energy_eV": 0.47, "lengths_Å": {"N126–H125": 3.13, "Ga3–H125": 1.55, "Ga6–N126": 1.84}, "other_bonds_since_the_reactants": "Ga1–N126 parted"}, {"state": "the saddle", "is": "a saddle", "energy_eV": 1.81, "lengths_Å": {"N126–H125": 1.42, "Ga3–H125": 1.81, "Ga6–N126": 1.93}, "angles_deg": {"Ga3–H125–N126": 140, "Ga6–N126–H125": 96}, "imaginary_wavenumber_per_cm": 1203, "stiff_vibrations_per_cm": [1307, 1542, 3469, 3568], "bonded_neighbours_Å": {"Ga3": "H125 1.81, N13 2.05, N15 2.09, N17 2.10", "Ga6": "N17 1.92, N126 1.93, N20 1.96, N16 1.99", "H125": "Ga3 1.81", "N126": "H127 1.02, H128 1.02, Ga6 1.93"}, "bader_charges_e": {"Ga3": 0.95, "Ga6": 1.69, "H125": 0.11, "N126": -1.21}, "moments_muB": {"cell": 1.0, "Ga1": 0.54}, "gap_eV": {"r²SCAN+rVV10": 1.25, "HSE06-D3(BJ)": 1.78}, "dipole_e_Å": 0.95, "other_bonds_since_the_reactants": "Ga1–N126 parted"}, {"state": "the path's end", "is": "a minimum", "energy_eV": 1.36, "lengths_Å": {"N126–H125": 1.03, "Ga3–H125": 2.65, "Ga6–N126": 2.03}, "stiff_vibrations_per_cm": [1600, 1616, 3161, 3469, 3543], "bonded_neighbours_Å": {"Ga3": "N13 2.10, N17 2.17, N15 2.17", "Ga6": "N17 1.89, N20 1.93, N16 1.96, N126 2.03", "H125": "N126 1.03", "N126": "H128 1.02, H127 1.02, H125 1.03, Ga6 2.03"}, "bader_charges_e": {"Ga3": 0.65, "Ga6": 1.69, "H125": 0.43, "N126": -1.18}, "moments_muB": {"cell": 1.0, "Ga1": 0.52}, "gap_eV": {"r²SCAN+rVV10": 0.99, "HSE06-D3(BJ)": 1.46}, "dipole_e_Å": 1.1, "other_bonds_since_the_reactants": "Ga1–N126 parted"}, {"state": "the surface after the step", "is": "a minimum", "bonded_neighbours_Å": {"Ga3": "N13 1.88, N15 1.88, N17 1.88", "Ga6": "N17 1.99, N20 2.00, N16 2.03"}, "bader_charges_e": {"Ga3": 1.59, "Ga6": 1.11}, "moments_muB": {"cell": 1.0, "Ga5": 0.56, "Ga6": 0.5, "Ga1": -0.48}, "gap_eV": {"r²SCAN+rVV10": 1.31, "HSE06-D3(BJ)": 1.79}, "band_edges_from_the_vacuum_eV": {"r²SCAN+rVV10": {"highest_filled": -5.3, "lowest_empty": -3.99}, "HSE06-D3(BJ)": {"highest_filled": -5.49, "lowest_empty": -3.7}}, "dipole_e_Å": 0.68}, {"state": "the leaving gas", "is": "a molecule of NH₃", "lengths_Å": {"N126–H125": 1.01}, "stiff_vibrations_per_cm": [1670, 1671, 3470, 3593, 3594], "bonded_neighbours_Å": {"H125": "N126 1.01", "N126": "H125 1.01, H128 1.01, H127 1.01"}, "bader_charges_e": {"H125": 0.35, "N126": -1.05}, "homo_lumo_gap_eV": {"r²SCAN+rVV10": 6.23, "HSE06-D3(BJ)": 6.76}}]}, "structures": {"about": "Positions in Å of the reacting groups and the atoms that hold them, with the vacuum along +z. The slab is periodic in its plane, so two bonded atoms may be printed a cell apart. The minima and saddles are r²SCAN+rVV10's.", "the path's start": "Ga3 0.94 1.58 16.53; Ga6 3.67 3.16 16.47; N13 1.85 0.01 15.79; N15 -0.91 1.56 15.75; N16 4.75 1.62 15.74; N17 1.85 3.17 15.77; N20 4.60 4.76 15.76; H125 0.80 1.62 18.07; N126 3.63 2.95 18.30; H127 4.46 3.10 18.85; H128 2.82 3.29 18.80", "the saddle": "Ga3 0.98 1.59 16.72; Ga6 3.65 3.15 16.40; N13 1.85 -0.01 15.78; N15 -0.89 1.55 15.79; N16 4.74 1.62 15.75; N17 1.86 3.20 15.71; N20 4.60 4.76 15.80; H125 2.06 2.14 18.07; N126 3.27 2.85 18.27; H127 3.92 2.27 18.79; H128 3.05 3.67 18.83", "the path's end": "Ga3 0.98 1.55 16.86; Ga6 3.67 3.16 16.31; N13 1.84 -0.03 15.77; N15 -0.91 1.54 15.78; N16 4.75 1.63 15.75; N17 1.87 3.20 15.76; N20 4.61 4.77 15.78; H125 2.75 2.57 18.54; N126 3.63 3.07 18.34; H127 4.40 2.52 18.72; H128 3.61 3.96 18.82"}, "notes_on_the_results": {"doubts": ["As relaxed, the surface differs from the surface as it was built and described: it has gained 1 Ga–N bond.", "The path's start lies 0.47 eV above the surface before the step. No path up to it was converged, so a higher saddle may lie there."]}, "run_times": ["relaxations with the learned potential PET-MAD and D3(BJ) (128 atoms): 104 s on 8 vCPUs (Intel Xeon).", "search for the step's paths with the learned potential PET-MAD and D3(BJ) (128 atoms): 2,985 s on 16 vCPUs (AMD EPYC).", "r²SCAN+rVV10 relaxation in our DFT code, with the learned potential PET-MAD choosing the steps, 3 runs (124 to 128 atoms): 1,360 to 2,579 s each on 16 vCPUs (AMD EPYC, AMD EPYC 9755, Intel Xeon).", "r²SCAN+rVV10 single point in our DFT code, with a search for lower electronic states, 6 runs (124 to 128 atoms): 240 to 662 s each on 16 vCPUs (AMD EPYC, Intel Xeon, Intel Xeon 6975P-C).", "r²SCAN+rVV10 search for saddles and their ends in our DFT code, with the learned potential PET-MAD choosing the steps (128 atoms): 4,627 s on 16 vCPUs (Intel Xeon).", "r²SCAN+rVV10 relaxation of a molecule in our DFT code, with the learned potential PET-MAD choosing the steps (4 atoms): 39 s on 8 vCPUs (Intel Xeon).", "r²SCAN+rVV10 single point of a molecule in our DFT code, with a search for lower electronic states (4 atoms): 46 s on 8 vCPUs (Intel Xeon).", "rev-vdW-DF2 single point of a molecule in our DFT code, with a search for lower electronic states (4 atoms): 22 s on 8 vCPUs (Intel Xeon).", "RPBE single point of a molecule in our DFT code, with a search for lower electronic states (4 atoms): 13 s on 8 vCPUs (Intel Xeon).", "HSE06-D3(BJ) single point of a molecule in our DFT code, with a search for lower electronic states (4 atoms): 33 s on 8 vCPUs (Intel Xeon).", "rev-vdW-DF2 single point in our DFT code, with a search for lower electronic states (128 atoms): 552 s on 16 vCPUs (Intel Xeon).", "RPBE single point in our DFT code, with a search for lower electronic states (128 atoms): 136 s on 16 vCPUs (AMD EPYC).", "HSE06-D3(BJ) single point in our DFT code, with a search for lower electronic states (128 atoms): 588 s on 32 vCPUs (Intel Xeon).", "rev-vdW-DF2 single points on 3 structures in our DFT code, with a search for lower electronic states (128 atoms): 1,073 s on 16 vCPUs (Intel Xeon).", "RPBE single points on 3 structures in our DFT code, with a search for lower electronic states (128 atoms): 435 s on 16 vCPUs (AMD EPYC).", "HSE06-D3(BJ) single points on 3 structures in our DFT code, with a search for lower electronic states (128 atoms): 3,255 s on 32 vCPUs (Intel Xeon).", "r²SCAN+rVV10 force constants by finite differences in our DFT code, 4 runs (124 to 128 atoms): 1,993 to 6,051 s each on 16 vCPUs (AMD EPYC 9R45, Intel Xeon).", "r²SCAN+rVV10 force constants by finite differences in our DFT code (4 atoms): 120 s on 8 vCPUs (Intel Xeon)."]}